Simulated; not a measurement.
{"formula": "Tc2P3", "space_group": "C2/m", "property": "Seebeck coefficient against doping and temperature", "of": {"carriers": "holes"}, "method": {"name": "Boltzmann equation at a constant relaxation time, on HSE06's bands with spin–orbit coupling, as our own script fitted them to its levels and r²SCAN's", "program": "The DFT code and BoltzTraP2 26.3.1", "known_error": "In our tests on five undoped semimetals at 300 K, it had the wrong sign in two, and missed the measured coefficients by 8 to 79 μV/K, while it gave another, Fe₂VAl, a false gap of about 1 eV. In later tests with the DFT code on ScAs and WSi₂, whose bands overlap by over 1 eV, it had the right signs, and missed their small coefficients by up to 7 μV/K. Our only test on a doped crystal whose bands overlap by over 0.1 eV in r²SCAN was Cu₃SbSe₄, which is really a semiconductor, and there it missed measured coefficients by up to 370 μV/K."}, "notes": ["Each mass is that of one parabolic band with as many holes and the same conductivity or Seebeck coefficient. Those are of the holes alone, and count the undoped crystal's own among them.", "The values without an axis are for grains of all orientations side by side. In so low a symmetry the axes are the conductivity's principal ones, which are found anew at each doping and temperature.", "While one sign of carrier conducts, the coefficient depends on how the relaxation time changes with energy, and not on its length. The second set of values has scattering in proportion to the density of states, which in doped crystals missed measurements by more, nearly always falling short, and sometimes had the wrong sign. Among undoped semimetals it had the measured sign in CoSi, NbP, NbAs, TaAs and ScAs, but on r²SCAN's bands not in Fe₂VAl.", "Doping only moves the Fermi level in the static crystal's bands, which is crude at 10²¹ per cm³. Phonon drag and polarons are left out, and whether the crystal can be so doped or so heated isn't calculated."], "caution": "Some of these results are doubtful; see the notes after them.", "structure": {"cell": {"a": 12.337, "b": 3.11, "c": 9.012, "beta": 123.94}, "sites": [["Tc", "4i", 0.1337, 0, 0.3548], ["Tc", "4i", 0.2498, 0, 0.1366], ["P", "4i", 0.0896, 0, 0.8228], ["P", "4i", 0.3895, 0, 0.4604], ["P", "4i", 0.402, 0, 0.8705]], "relaxed_in": "r²SCAN", "starting_structure": "a calculated one from the Materials Project"}, "values": {"net_doping_per_cm3": [1e+18, 1e+19, 1e+20, 1e+21], "seebeck_coefficient_microvolt_per_K": {"300 K": [2, 2, 2, 1], "600 K": [4, 4, 4, 4], "900 K": [5, 5, 5, 6]}, "seebeck_coefficient_with_scattering_by_density_of_states_microvolt_per_K": {"300 K": [11, 11, 10, -1], "600 K": [11, 11, 10, 0], "900 K": [7, 7, 7, -2]}, "seebeck_coefficient_by_axis_microvolt_per_K": {"best conducting": {"300 K": [1, 1, 0, -1], "600 K": [-1, -1, -1, -1], "900 K": [-2, -2, -2, -1]}, "second": {"300 K": [3, 3, 3, 2], "600 K": [9, 9, 9, 10], "900 K": [14, 14, 14, 16]}, "third": {"300 K": [6, 6, 6, 6], "600 K": [11, 11, 11, 13], "900 K": [14, 14, 14, 18]}}, "conductivity_over_relaxation_time_1e18_per_ohm_m_s": {"300 K": [170, 170, 170, 170], "600 K": [170, 170, 170, 170], "900 K": [170, 170, 170, 170]}, "conductivity_over_relaxation_time_by_axis_1e18_per_ohm_m_s": {"best conducting": {"300 K": [290, 290, 290, 290], "600 K": [290, 290, 290, 290], "900 K": [290, 290, 290, 290]}, "second": {"300 K": [140, 140, 140, 140], "600 K": [140, 140, 140, 150], "900 K": [140, 140, 140, 150]}, "third": {"300 K": [69, 69, 69, 73], "600 K": [69, 69, 70, 74], "900 K": [71, 71, 71, 75]}}, "undoped_seebeck_coefficient_microvolt_per_K": {"300 K": 2, "600 K": 4, "900 K": 5}, "undoped_seebeck_coefficient_with_scattering_by_density_of_states_microvolt_per_K": {"300 K": 11, "600 K": 11, "900 K": 7}, "undoped_seebeck_coefficient_by_axis_microvolt_per_K": {"best conducting": {"300 K": 1, "600 K": -1, "900 K": -2}, "second": {"300 K": 3, "600 K": 9, "900 K": 14}, "third": {"300 K": 6, "600 K": 11, "900 K": 14}}, "undoped_conductivity_over_relaxation_time_1e18_per_ohm_m_s": {"300 K": 170, "600 K": 170, "900 K": 170}, "undoped_conductivity_over_relaxation_time_by_axis_1e18_per_ohm_m_s": {"best conducting": {"300 K": 290, "600 K": 290, "900 K": 290}, "second": {"300 K": 140, "600 K": 140, "900 K": 140}, "third": {"300 K": 69, "600 K": 69, "900 K": 71}}, "undoped_carriers_of_each_sign_per_cm3": {"300 K": 5.6e+21, "600 K": 5.6e+21, "900 K": 5.6e+21}, "fermi_level_below_the_valence_band_top_eV": {"300 K": [1.17, 1.17, 1.17, 1.25], "600 K": [1.17, 1.17, 1.18, 1.24], "900 K": [1.17, 1.17, 1.18, 1.24]}, "conductivity_mass_in_electron_masses": {"300 K": [1.8, 1.8, 1.8, 1.8], "600 K": [1.8, 1.8, 1.8, 1.8], "900 K": [1.8, 1.8, 1.8, 1.9]}, "seebeck_mass_in_electron_masses": {"300 K": [0.75, 0.75, 0.73, 0.52], "600 K": [0.68, 0.68, 0.67, 0.58], "900 K": [0.64, 0.64, 0.64, 0.63]}, "highest_power_factor_over_relaxation_time_1e10_W_per_m_K2_s": {"300 K": 0.068, "600 K": 0.3, "900 K": 0.7}, "doping_at_that_power_factor_per_cm3": {"300 K": 1e+17, "600 K": 1e+21, "900 K": 1e+21}, "seebeck_coefficient_at_that_power_factor_microvolt_per_K": {"300 K": 2, "600 K": 4, "900 K": 6}, "overlap_of_these_bands_eV": 2.5}, "ground_state": {"method": "r²SCAN", "program": "dft", "energy_above_hull_meV_per_atom": 0, "magnetic_order": "none"}, "notes_on_the_results": {"notes": ["The bands are r²SCAN's, corrected by a fit to HSE06's own levels at 61 k-points. Near the edges the fit misses a point that is left out of it by about 18 meV, on average.", "The bands have an overlap of 2.50 eV, against an overlap of 1.94 eV in r²SCAN with spin–orbit coupling. A narrow gap or an overlap can change much with the method, and these results with it. HSE06 was made self-consistent on a thin k-mesh, which can widen a narrow gap by about 0.05 eV.", "Within 0.3 eV of their top, the valence bands have maxima at the zone-boundary point k = (0.5, 0.5, −0.5) (2 valleys). Here k is in the reciprocal axes of the conventional cell. Valleys with a barrier of under 15 meV between them count as one.", "BoltzTraP2 interpolated the bands from 610 k-points that symmetry leaves distinct, and misses further points in and around the overlap by about 5 meV.", "If the real crystal has a gap, even HSE06 may leave it too narrow or closed, since the structure was relaxed without one, which can move the bonds that set it.", "The undoped crystal's own electrons and holes change the coefficient by 10 μV/K or more up to 10²¹ per cm³ at 300 K, up to 10²¹ at 600 K and up to 10²¹ at 900 K, and the second set's often at heavier doping and lower temperature too. Those values hang on the overlap, and on giving electrons and holes the same relaxation time.", "The undoped values hang on the overlap, and the coefficient above all on the assumption that electrons and holes have the same relaxation time.", "The highest power factor is sought among the dopings of 10¹⁷ to 10²¹ per cm³ that give the coefficient the carriers' own sign, and leave the Fermi level within 0.5 eV of the overlap. At 300, 600 and 900 K it is still rising at one of those limits. At 300, 600 and 900 K its coefficient is under 100 μV/K in size, so the carriers' own conduction of heat would leave a poor thermoelectric."]}, "run_times": {"this_property": ["r²SCAN+SOC single point with band energies, 8 runs (10 atoms, 400 k-points): from 18 s (bands at 85 k-points) to 47 s (bands at 130 k-points) on 16 vCPUs (AMD EPYC), summing to 4.5 min.", "Gaussian-process model of a hybrid's correction to the bands, 4 runs: 1 to 2 s each on 4 vCPUs, summing to 5 s.", "HSE06+SOC single point with band energies, 3 runs (10 atoms, 36 k-points, light settings): from 1.7 min to 2.0 min (both of those: bands at 15 k-points) on 16 vCPUs (AMD EPYC), summing to 5.6 min.", "BoltzTraP2, band interpolation and Boltzmann transport (10 atoms, 16 bands, 610 irreducible k-points): 20 s on 4 vCPUs (AMD EPYC).", "BoltzTraP2, band interpolation and search for valleys (10 atoms, 16 bands, 610 irreducible k-points): 9 s on 4 vCPUs (AMD EPYC).", "Together these used 2.7 vCPU-hours."]}}